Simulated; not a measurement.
{"material": "amorphous Si₀.₉Ga₀.₁O₁.₄₂N₀.₃₅ on 4H-SiC", "family": "amorphous insulators on GaN and silicon carbide", "design": {"channel": "4H-SiC", "host": "Si", "guest": "Ga", "share": 0.1, "nitrogen": 0.2}, "what": "one cell of amorphous Si₀.₉Ga₀.₁O₁.₄₂N₀.₃₅", "formula": "Ga4N16O60Si39", "method": "Quenched from the melt with the learned potential PET-MAD, which also gave the vibrations, and relaxed with its cell in r²SCAN (our DFT code). The gap with vibrations is from one snapshot, so its difference from the gap at rest is noisy. A gap is at Γ. It passes over one filled level for every 20 anions, and up to as many empty ones that are spread over fewer than ten atoms. The optical permittivity is from r²SCAN in VASP.", "check_against_measurements": {"summary": "Barriers for holes were compared with 18 photoemission values from three groups, mostly of simple oxides on GaN. A change of insulator within one group's values was 0.63 eV off, against 1.03 eV for predicting no change, but among the metal oxides alone it was hardly better than predicting no change. Barriers for electrons failed the same check (1.6 eV off, no better than no change), and oxynitrides, the interface's own dipole and the other properties are unchecked.", "properties": {"barrier for holes": {"bar": "missed, with an error in a change of 0.63 eV, where 0.5 was allowed and predicting no change gives 1.03", "least_change_taken_as_resolved": "0.65 eV"}}, "failed": {"barrier for electrons": "an error in a change of 1.63 eV, against a bar of 0.50 and 1.60 for predicting no change"}}, "known_limit": "Against 12 measured cases on GaN and SiC, ten of this method's conduction edges were within about 0.8 eV, as often high as low. MgO's was about 3 eV too low, and that of an oxide of Al and Ti 1.5 eV too high. So a change in the barrier for electrons between insulators was no better than predicting none.", "caveats": ["By our own rule, a cell is partly crystallised if its cations' strongest Bragg peak is over half a perfect crystal's. Glassy ones have 0.15 to 0.4 of it, and some lie between.", "The hybrid's gaps of these glasses can miss those of real films by about 2 eV either way. Silica's is 9.9 eV against a measured 8.9 (Afanas'ev and Stesmans, 2000), and MgO's barriers on GaN are 2.3 eV for holes and 0.1 for electrons, against a measured 1.2 and 2.8 (Supardan and colleagues, 2019)."], "quench_ps": 13.8, "partly_crystallised": false, "density_g_cm3": 2.716, "optical_permittivity_zz": 2.63, "gap_ev": {"r2scan": 4.391, "hse06": 5.435, "dielectric_dependent_pbe0": 7.455, "dielectric_dependent_pbe0_with_vibrations": 7.19}, "cations": {"Ga": {"anions_around": 4.25, "median_bond_angstrom": 1.844}, "Si": {"anions_around": 4.026, "median_bond_angstrom": 1.645}}, "largest_force_left_ev_angstrom": 0.055, "structure_from_learned_potential": {"lattice_angstrom": [[11.615, 0.0, 0.0], [0.0, 11.615, 0.0], [0.0, 0.0, 11.615]], "sites_fractional": [["O", 0.8498, 0.831, 0.5798], ["O", 0.3135, 0.0693, 0.741], ["O", 0.7708, 0.6379, 0.4777], ["O", 0.5597, 0.0791, 0.8747], ["Si", 0.1666, 0.8292, 0.7286], ["Si", 0.0605, 0.607, 0.6964], ["Si", 0.6857, 0.5318, 0.5197], ["Si", 0.6708, 0.9257, 0.2063], ["O", 0.3317, 0.468, 0.557], ["O", 0.1709, 0.6964, 0.6809], ["O", 0.8474, 0.589, 0.7858], ["Si", 0.7647, 0.8237, 0.8649], ["O", 0.5315, 0.6305, 0.3115], ["N", 0.8731, 0.2003, 0.1846], ["Si", 0.1086, 0.3584, 0.7415], ["Si", 0.2714, 0.8385, 0.2961], ["Si", 0.4846, 0.5105, 0.3629], ["O", 0.4065, 0.5617, 0.1391], ["O", 0.1851, 0.6309, 0.4705], ["Si", 0.3952, 0.2853, 0.0244], ["O", 0.5257, 0.0342, 0.4087], ["Si", 0.8226, 0.3101, 0.4747], ["O", 0.6826, 0.7277, 0.803], ["Si", 0.7224, 0.4873, 0.0173], ["O", 0.4907, 0.7711, 0.1168], ["O", 0.3867, 0.1787, 0.3111], ["Si", 0.9152, 0.6214, 0.9039], ["O", 0.149, 0.898, 0.0634], ["O", 0.4897, 0.3847, 0.3039], ["O", 0.0638, 0.184, 0.4622], ["O", 0.1791, 0.5153, 0.184], ["O", 0.9684, 0.6422, 0.5971], ["O", 0.6397, 0.5779, 0.0945], ["Si", 0.8428, 0.0985, 0.2921], ["O", 0.3342, 0.5316, 0.3462], ["O", 0.9498, 0.7664, 0.3973], ["N", 0.1457, 0.0423, 0.9112], ["O", 0.465, 0.0128, 0.6235], ["O", 0.1389, 0.8739, 0.3273], ["Si", 0.4353, 0.9032, 0.1115], ["Si", 0.6282, 0.0283, 0.9782], ["Si", 0.9121, 0.9192, 0.6681], ["O", 0.5685, 0.9771, 0.1082], ["Si", 0.5042, 0.5031, 0.8787], ["N", 0.8157, 0.1719, 0.416], ["O", 0.4126, 0.6756, 0.6086], ["O", 0.7212, 0.043, 0.2563], ["O", 0.9752, 0.7997, 0.1794], ["Si", 0.0682, 0.0098, 0.031], ["N", 0.3737, 0.9315, 0.9912], ["Si", 0.2936, 0.0177, 0.6068], ["Si", 0.7103, 0.5902, 0.7819], ["Si", 0.1688, 0.3753, 0.1607], ["N", 0.539, 0.5185, 0.4987], ["N", 0.877, 0.5067, 0.9946], ["O", 0.1643, 0.3967, 0.4435], ["O", 0.4971, 0.2473, 0.1182], ["O", 0.798, 0.2534, 0.6037], ["Si", 0.4202, 0.2858, 0.2296], ["Ga", 0.2845, 0.7324, 0.5446], ["O", 0.574, 0.8397, 0.5222], ["Si", 0.9597, 0.3803, 0.9665], ["O", 0.018, 0.3915, 0.8426], ["Si", 0.2934, 0.5882, 0.2128], ["O", 0.156, 0.0561, 0.6132], ["O", 0.4608, 0.257, 0.7179], ["N", 0.6547, 0.4995, 0.8834], ["O", 0.7677, 0.8561, 0.139], ["O", 0.7111, 0.1265, 0.0301], ["Si", 0.7847, 0.2373, 0.0675], ["O", 0.3501, 0.7948, 0.4091], ["N", 0.8643, 0.7514, 0.9563], ["N", 0.4456, 0.4864, 0.7442], ["Si", 0.567, 0.9773, 0.5305], ["Si", 0.5103, 0.6393, 0.079], ["O", 0.0404, 0.6286, 0.8367], ["O", 0.1069, 0.4791, 0.6682], ["Ga", 0.4677, 0.1082, 0.7584], ["O", 0.2649, 0.7228, 0.2165], ["O", 0.219, 0.8305, 0.8528], ["N", 0.4343, 0.3834, 0.9257], ["O", 0.6074, 0.8488, 0.2941], ["O", 0.6862, 0.9088, 0.9396], ["Si", 0.9991, 0.8598, 0.3045], ["Si", 0.2406, 0.5065, 0.4621], ["O", 0.9442, 0.3694, 0.4409], ["Si", 0.3854, 0.3529, 0.7846], ["Ga", 0.5224, 0.7676, 0.3932], ["Si", 0.0165, 0.2291, 0.1587], ["Si", 0.0652, 0.3096, 0.4033], ["O", 0.0391, 0.8746, 0.7059], ["N", 0.0947, 0.2952, 0.2639], ["N", 0.3666, 0.9427, 0.2458], ["Si", 0.3972, 0.0471, 0.3549], ["Si", 0.8901, 0.8392, 0.0753], ["O", 0.9343, 0.9877, 0.3094], ["N", 0.0614, 0.3377, 0.0633], ["Si", 0.8848, 0.7155, 0.5108], ["N", 0.922, 0.0547, 0.6093], ["N", 0.3065, 0.3285, 0.1417], ["O", 0.8314, 0.9116, 0.7802], ["O", 0.7332, 0.4151, 0.4599], ["O", 0.6861, 0.0392, 0.5746], ["Ga", 0.2288, 0.1632, 0.8511], ["Si", 0.7992, 0.1191, 0.5552], ["O", 0.9353, 0.9629, 0.025], ["O", 0.2621, 0.8751, 0.6287], ["O", 0.6787, 0.5425, 0.6575], ["Si", 0.0481, 0.1365, 0.5928], ["O", 0.3106, 0.032, 0.4656], ["O", 0.7148, 0.3603, 0.0806], ["Si", 0.4408, 0.5402, 0.6105], ["Si", 0.239, 0.9267, 0.9548], ["O", 0.3488, 0.1788, 0.9525], ["O", 0.0484, 0.2504, 0.6742], ["O", 0.0757, 0.1071, 0.1295], ["O", 0.8744, 0.2683, 0.9642], ["O", 0.4759, 0.6239, 0.9439], ["N", 0.2401, 0.3156, 0.7843]]}, "structure_after_r2scan": {"lattice_angstrom": [[11.536, 0.015, 0.045], [0.015, 11.44, -0.016], [0.045, -0.016, 11.852]], "sites_fractional": [["O", 0.8515, 0.8342, 0.5804], ["O", 0.3164, 0.0649, 0.7446], ["O", 0.7687, 0.6397, 0.4829], ["O", 0.5594, 0.0829, 0.8774], ["Si", 0.1695, 0.831, 0.727], ["Si", 0.0591, 0.6093, 0.6959], ["Si", 0.6843, 0.5307, 0.522], ["Si", 0.6669, 0.9267, 0.2034], ["O", 0.328, 0.4685, 0.561], ["O", 0.1718, 0.6969, 0.6785], ["O", 0.8505, 0.582, 0.7858], ["Si", 0.7645, 0.8231, 0.8632], ["O", 0.536, 0.6292, 0.3174], ["N", 0.8725, 0.1997, 0.1835], ["Si", 0.1084, 0.3585, 0.7439], ["Si", 0.2711, 0.8392, 0.2995], ["Si", 0.4882, 0.5082, 0.3671], ["O", 0.4092, 0.5597, 0.1432], ["O", 0.1855, 0.6335, 0.4704], ["Si", 0.3941, 0.286, 0.0253], ["O", 0.5258, 0.0383, 0.4092], ["Si", 0.8221, 0.3119, 0.4677], ["O", 0.6861, 0.7259, 0.7974], ["Si", 0.7229, 0.4871, 0.0138], ["O", 0.4897, 0.7712, 0.1195], ["O", 0.3875, 0.1815, 0.3096], ["Si", 0.9162, 0.6199, 0.9015], ["O", 0.1445, 0.8889, 0.0557], ["O", 0.4953, 0.3842, 0.3017], ["O", 0.0639, 0.186, 0.4656], ["O", 0.1792, 0.5152, 0.1933], ["O", 0.9683, 0.6434, 0.5969], ["O", 0.6401, 0.5783, 0.0908], ["Si", 0.8401, 0.0982, 0.2898], ["O", 0.3372, 0.5296, 0.3501], ["O", 0.9469, 0.7642, 0.3968], ["N", 0.1436, 0.04, 0.9119], ["O", 0.4637, 0.0166, 0.6202], ["O", 0.1358, 0.8726, 0.3257], ["Si", 0.4312, 0.9039, 0.1136], ["Si", 0.6253, 0.027, 0.9785], ["Si", 0.9127, 0.9215, 0.6694], ["O", 0.5655, 0.9786, 0.1071], ["Si", 0.5029, 0.5046, 0.8789], ["N", 0.8157, 0.1708, 0.4133], ["O", 0.4131, 0.6778, 0.6097], ["O", 0.7174, 0.0454, 0.2527], ["O", 0.97, 0.7962, 0.1791], ["Si", 0.066, 0.0061, 0.0289], ["N", 0.3714, 0.9319, 0.995], ["Si", 0.2989, 0.021, 0.6074], ["Si", 0.7126, 0.5854, 0.7795], ["Si", 0.1689, 0.3747, 0.1646], ["N", 0.5371, 0.515, 0.5025], ["N", 0.8776, 0.5058, 0.9925], ["O", 0.1657, 0.3967, 0.4404], ["O", 0.4983, 0.2475, 0.1156], ["O", 0.8001, 0.2584, 0.5958], ["Si", 0.4234, 0.2869, 0.2272], ["Ga", 0.2856, 0.7344, 0.5443], ["O", 0.5759, 0.8413, 0.5191], ["Si", 0.9631, 0.3787, 0.9696], ["O", 0.0235, 0.391, 0.8489], ["Si", 0.2967, 0.5858, 0.2188], ["O", 0.1618, 0.0655, 0.6169], ["O", 0.4639, 0.2562, 0.7213], ["N", 0.6548, 0.4989, 0.8826], ["O", 0.7622, 0.8538, 0.1355], ["O", 0.713, 0.1226, 0.0292], ["Si", 0.7865, 0.2346, 0.0667], ["O", 0.3503, 0.7969, 0.4106], ["N", 0.8622, 0.7506, 0.9545], ["N", 0.4447, 0.4883, 0.7462], ["Si", 0.5671, 0.9806, 0.5278], ["Si", 0.5094, 0.6388, 0.0785], ["O", 0.041, 0.6339, 0.8338], ["O", 0.1043, 0.4788, 0.6703], ["Ga", 0.4702, 0.1052, 0.76], ["O", 0.2682, 0.7219, 0.2219], ["O", 0.2253, 0.8299, 0.8473], ["N", 0.432, 0.3837, 0.9253], ["O", 0.6039, 0.8518, 0.2926], ["O", 0.6813, 0.9053, 0.9376], ["Si", 0.9955, 0.8561, 0.3024], ["Si", 0.2411, 0.5072, 0.4641], ["O", 0.9436, 0.3725, 0.4322], ["Si", 0.3855, 0.3523, 0.7864], ["Ga", 0.5231, 0.7693, 0.393], ["Si", 0.0175, 0.2263, 0.1593], ["Si", 0.066, 0.3091, 0.4006], ["O", 0.0409, 0.878, 0.7071], ["N", 0.0961, 0.2901, 0.2643], ["N", 0.3651, 0.9447, 0.248], ["Si", 0.3963, 0.0494, 0.3563], ["Si", 0.8868, 0.8364, 0.0748], ["O", 0.9307, 0.9857, 0.3075], ["N", 0.0621, 0.3393, 0.0685], ["Si", 0.8844, 0.7167, 0.5116], ["N", 0.923, 0.057, 0.6088], ["N", 0.3084, 0.3304, 0.1431], ["O", 0.8311, 0.9131, 0.7801], ["O", 0.7309, 0.4171, 0.4531], ["O", 0.6854, 0.0432, 0.5736], ["Ga", 0.2289, 0.1605, 0.8517], ["Si", 0.8009, 0.121, 0.5517], ["O", 0.9312, 0.9627, 0.0272], ["O", 0.2632, 0.8776, 0.627], ["O", 0.6816, 0.5353, 0.6578], ["Si", 0.0491, 0.1404, 0.5943], ["O", 0.3107, 0.0354, 0.4668], ["O", 0.7148, 0.3589, 0.0759], ["Si", 0.4389, 0.54, 0.6133], ["Si", 0.2382, 0.9225, 0.9527], ["O", 0.3436, 0.1793, 0.9563], ["O", 0.0439, 0.2538, 0.6762], ["O", 0.0767, 0.1028, 0.1277], ["O", 0.8799, 0.2632, 0.9668], ["O", 0.4727, 0.6249, 0.9469], ["N", 0.2405, 0.3134, 0.7832]]}, "run_times": ["r²SCAN and HSE06 on the channel's crystal in our DFT code (8 atoms): 8 s on 16 vCPUs (Intel Xeon).", "melt, quench and vibrations of the glass with PET-MAD, 6 runs (119 atoms): 2,761 to 3,071 s each on 4 vCPUs (AMD EPYC).", "r²SCAN relaxation of the glass in our DFT code, 5 runs (119 atoms): 201 to 391 s each on 16 vCPUs (Intel Xeon).", "levels of the glass in our DFT code, once with HSE06 and twice with dielectric-dependent PBE0, 5 runs (119 atoms): 186 to 902 s each on 16 vCPUs (AMD EPYC, Intel Xeon).", "r²SCAN relaxation of the glass in our DFT code, with no result: 1,004 s on 16 vCPUs (Intel Xeon).", "melt and quench of the insulator on the channel with PET-MAD, 10 runs (290 atoms): 776 to 1,703 s each on 16 vCPUs (AMD EPYC, Intel Xeon).", "r²SCAN relaxation of the stack in our DFT code, 10 runs (386 atoms): 188 to 549 s each on 16 vCPUs (Intel Xeon)."]}